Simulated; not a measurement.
{"formula": "C8H6Br4", "space_group": "P2_1/c", "property": "spin–orbit splittings at the band edges", "method": {"name": "r²SCAN with spin–orbit coupling", "program": "dft", "known_error": "In our tests on 11 semiconductors with no atom heavier than tellurium, r²SCAN's split-off energies were typically 5% under the measured ones (in Carrier and Wei, arXiv:cond-mat/0403409), while its gaps are usually too narrow, and its spin splittings have had only one test against measurement (Sakano et al., arXiv:1205.3005)."}, "notes": ["The bands, and so the gap, were made self-consistent with spin–orbit coupling, with no atom moved.", "The crystal has an inversion, which with time reversal keeps every level twofold, so no band's spins are split.", "Coordinates of k are in the reciprocal axes of the conventional cell.", "The remaining notes are on the crystal's structure and ground state.", "In a crystal of molecules, the gap in r²SCAN+rVV10 was typically 35 to 45% narrower than by G₀W₀ in our tests."], "values": {"r²SCAN_gap_without_the_coupling_eV": 3.35, "r²SCAN_gap_with_the_coupling_eV": 3.35, "valence_top_at": "zone-boundary point k = (0.5, 0, 0)", "conduction_bottom_at": "zone-boundary point k = (0, 0.5, 0)", "valence_spin_splitting_meV": 0, "valence_spin_splitting_coefficient_α_eV_Å": 0, "conduction_spin_splitting_meV": 0, "conduction_spin_splitting_coefficient_α_eV_Å": 0}, "structure": {"cell": {"a": 6.559, "b": 8.759, "c": 9.07, "beta": 103.64}, "sites": [["C", "4e", 0.0716, 0.1103, 0.115], ["C", "4e", 0.1352, 0.61, 0.4714], ["C", "4e", 0.1529, 0.2223, 0.2369], ["C", "4e", 0.2061, 0.5024, 0.5834], ["H", "4e", 0.0381, 0.2555, 0.2999], ["H", "4e", 0.298, 0.185, 0.313], ["H", "4e", 0.3678, 0.5049, 0.6479], ["Br", "4e", 0.2258, 0.0829, 0.6482], ["Br", "4e", 0.332, 0.7447, 0.9344]], "relaxed_in": "r²SCAN+rVV10", "starting_structure": "a measured one from the Crystallography Open Database"}, "ground_state": {"method": "r²SCAN+rVV10", "program": "dft", "energy_above_hull_meV_per_atom": 140, "magnetic_order": "none"}, "notes_on_the_results": {"notes": ["Without the coupling, neither edge is a threefold level that lies clear of the other bands, so no split-off energy is given."]}, "run_times": {"this_property": ["r²SCAN single point (36 atoms, 24 k-points): 22 s on 4 vCPUs (Intel Xeon).", "r²SCAN single point (36 atoms, 72 k-points): 12 s on 16 vCPUs (Intel Xeon).", "r²SCAN single point with band energies, 4 runs (36 atoms, 24 k-points): from 8 s (bands at 6 k-points) to 21 s (bands at 72 k-points) on 16 vCPUs (Intel Xeon), summing to 54 s.", "r²SCAN+SOC single point with band energies (36 atoms, 24 k-points, with a search for the band edges over many further k-points): 22 s on 16 vCPUs (Intel Xeon).", "Together these used 25 vCPU-minutes."]}}